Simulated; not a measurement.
{"molecule": "P(OMe)3", "what": "The cross section and rate for the ionisation of trimethoxyphosphine by electrons, with its polarisability, in the gas", "formula": "C3H9O3P", "ligands": {"OMe": "methoxo"}, "about": "Each species is calculated as one molecule in vacuum, in its lowest form found. Molecules are chosen to fill series, and some have never been made.", "series": ["The ions of M(OMe)3, in the gas", "The ions of PX3, in the gas", "The ions of PH₃₋ₙ(OMe)ₙ, in the gas", "The ions of P(OMe)ₙ, in the gas"], "method": {"structure": "The lowest form found of the neutral, a singlet, from starts that the learned potential OrbMol-v2 proposed. It was relaxed in ωB97X-D3(BJ), in PySCF.", "cross_section": "The binary-encounter-Bethe (BEB) model of Kim and Rudd (Phys. Rev. A 50, 3954), a formula with no fitted constant, on the binding and kinetic energies of Hartree–Fock orbitals from PySCF 2.15.1. Those are in def2-TZVP. The level with the largest share (94%) of the orbital that ωB97X-D3(BJ)'s ion lacks is moved to ωB97M-V's vertical ionisation energy, as is any that lies above that, and the others keep Hartree–Fock's energies, which are often too deep. The rates depend strongly on those levels, so they're rougher than the peak. It's the total over all the ions that a collision gives, but leaves out excitation followed by autoionisation. Orbitals of like energies are listed together. Atoms beyond Ne have that basis uncontracted, and SBKJC core potentials, after Huo and Kim (Chem. Phys. Lett. 319, 576). Ionisation from those cores is left out.", "on_G₀W₀'s_levels": "The same sum, on ωB97X-D3(BJ)'s orbitals in that basis, with their binding energies from PySCF's G₀W₀ (density-fitted, by analytic continuation), and with no level moved. Each estimates a band of the photoelectron spectrum, without spin–orbit coupling, though beyond about 20 eV a real band often breaks up into satellites. Levels that DFT puts deeper than 40 eV only keep DFT's energies, and are marked so. A level's make-up is Löwdin's, in the free atoms' orbitals.", "dipole_and_polarisability": "ωB97M-V without its VV10 term, in PySCF, with all electrons in x2c-TZVPPall and diffuse functions. The polarisability is the electronic part alone, from the dipole in small static fields."}, "checks_against_measurements": ["On 13 measured peak cross sections of main-group molecules (etchants, CO2 and halides of Si, Ga, Ge and Sn), BEB on Hartree–Fock's levels is off by a mean of 1.54 Å² (20.6%), and it misses the limits that were set beforehand (20% in values, 50% in their differences, and 85% of those with the right sign). Its mean signed error is -9.8%, and its largest is 3.71 Å². Its differences between related molecules are 38% off, and 10 of the 11 that are clearly not zero have the right sign. On those 13, BEB on G₀W₀'s levels is off by 22.7%, and misses the limits too. On 7 more (alcohols, oxides of nitrogen and C2H2), which are too few to judge, the two are off by 12.5% and 20.6%, or 16.1% and 19.5% with a rough value for SiMe4.", "The rates, and the cross sections away from the peak, aren't checked.", "On 240 measured photoelectron bands up to 20 eV, of 50 small closed-shell molecules with no metal (matched in order), G₀W₀ is off by a mean of 0.24 eV (1.6%) and at most 1.0 eV, which passes the limit of 3% that was set beforehand. On 58 measured first bands of closed shells, many with heavy atoms, G₀W₀ is off by a mean of 0.15 eV (1.3%) and at most 0.5 eV, which passes the limit of 3% that was set beforehand. Radicals' aren't checked.", "On 16 measured polarisabilities (of hydrides, halides, three metallocenes and OsO4), ωB97M-V is off by a mean of 0.31 Å³ (3.6%), which passes the limit of 6% that was set beforehand, as do its trends. It had no case like this one, so this counts as unchecked."], "vertical_ionisation_energy_eV": {"ωB97M-V": 9.2, "PBE0-D3(BJ)": 8.98, "r²SCAN-D4": 8.81, "B2GP-PLYP-D3(BJ)": 9.11, "CCSD(T)": 9.25}, "Hartree–Fock_orbitals_[binding_eV,kinetic_eV,electrons]": [[9.9, 35.0, 2, "moved to the ionisation energy"], [12.4, 56.2, 2], [12.7, 51.6, 2], [12.9, 50.6, 2], [13.4, 47.4, 2], [13.8, 41.1, 2], [14.3, 41.4, 2], [16.2, 42.4, 4], [16.6, 36.4, 2], [17.2, 42.1, 2], [17.4, 37.2, 2], [18.0, 38.3, 2], [18.7, 42.5, 4], [21.2, 42.3, 2], [25.3, 41.8, 4], [26.2, 38.0, 2], [36.8, 71.0, 4], [38.5, 61.7, 2], [307.0, 436.0, 6], [559.6, 794.4, 6]], "BEB_cross_section_Å²": {"10 eV": 0.122, "12 eV": 0.436, "15 eV": 1.41, "20 eV": 4.11, "30 eV": 9.04, "50 eV": 13.7, "70 eV": 15.1, "100 eV": 15.1, "200 eV": 12.5, "500 eV": 7.56, "1000 eV": 4.64}, "its_peak": {"eV": 84, "Å²": 15.2}, "BEB_rate_coefficient_for_Maxwellian_electrons_m³_per_s": {"kT = 2 eV": {"value": 2.7e-16, "with_the_methods'_highest_and_lowest_ionisation_energies": [2.6e-16, 3.2e-16]}, "kT = 3 eV": {"value": 2.2e-15, "with_the_methods'_highest_and_lowest_ionisation_energies": [2.2e-15, 2.4e-15]}, "kT = 5 eV": {"value": 1.5e-14, "with_the_methods'_highest_and_lowest_ionisation_energies": [1.5e-14, 1.6e-14]}, "kT = 10 eV": {"value": 8.9e-14, "with_the_methods'_highest_and_lowest_ionisation_energies": [8.9e-14, 9.2e-14]}}, "on_G₀W₀'s_levels": {"G₀W₀_levels_[binding_eV,kinetic_eV,electrons,make-up]": [[9.4, 40.7, 2, "36% O 2p, 32% P 3p"], [11.0, 60.2, 2, "77% O 2p"], [11.3, 55.2, 2, "68% O 2p"], [11.7, 53.6, 2, "64% O 2p"], [12.2, 52.0, 2, "55% O 2p"], [12.7, 43.4, 2, "38% O 2p, 25% H 1s"], [13.2, 44.0, 2, "34% O 2p, 26% C 2p"], [15.1, 40.0, 4, "44% C 2p, 29% O 2p"], [15.4, 34.1, 2, "50% C 2p, 26% H 1s"], [15.8, 40.2, 2, "39% C 2p, 38% O 2p"], [16.0, 34.7, 2, "44% C 2p, 31% O 2p"], [16.4, 36.2, 2, "39% O 2p, 32% C 2p"], [17.1, 42.7, 4, "47% O 2p, 28% C 2p"], [19.2, 42.9, 2, "28% O 2p, 20% C 2p"], [22.6, 43.8, 4, "38% C 2s, 30% H 1s"], [23.4, 38.8, 2, "35% C 2s, 30% O 2p"], [31.3, 71.2, 4, "67% O 2s"], [32.7, 60.5, 2, "59% O 2s"], [280.9, 435.6, 6, "99% C 1s", "DFT's"], [523.2, 793.8, 6, "100% O 1s", "DFT's"]], "BEB_cross_section_Å²": {"10 eV": 0.084, "12 eV": 0.5, "15 eV": 1.92, "20 eV": 5.38, "30 eV": 10.9, "50 eV": 15.9, "70 eV": 17.3, "100 eV": 17.2, "200 eV": 14.0, "500 eV": 8.42, "1000 eV": 5.15}, "its_peak": {"eV": 81, "Å²": 17.4}, "BEB_rate_coefficient_for_Maxwellian_electrons_m³_per_s": {"kT = 2 eV": 3.3e-16, "kT = 3 eV": 2.8e-15, "kT = 5 eV": 1.9e-14, "kT = 10 eV": 1.1e-13}, "agreement": "Its first level, at 9.36 eV, is 2% above ωB97M-V's vertical ionisation energy. Its peak is 14% above that on Hartree–Fock's levels, and its rate at kT = 3 eV is 28% above theirs."}, "in_ωB97M-V": {"dipole_moment_D": 1.53, "mean_polarisability_Å³": 11.4}, "atoms_in_ωB97X-D3(BJ)_Å": "P 0.000 0.000 0.000; C -2.170 0.869 1.144; O -1.563 0.451 -0.074; H -3.260 0.826 1.006; H -1.872 1.901 1.392; H -1.890 0.205 1.981; C -0.225 0.558 -2.590; O 0.230 -0.326 -1.560; H -0.030 1.607 -2.320; H -1.303 0.422 -2.757; H 0.327 0.302 -3.505; C 2.011 1.607 0.438; O 0.618 1.515 0.162; H 2.347 0.785 1.094; H 2.194 2.566 0.944; H 2.598 1.575 -0.495", "run_times": ["ωB97X-D3(BJ) relaxations of a neutral species, with its vibrations, and its single points in four functionals and with spin–orbit coupling, and its ions at that structure, its Hartree–Fock orbitals and its dipole in small fields, in PySCF (16 atoms): 575 s on 8 vCPUs (AMD EPYC).", "ωB97X-D3(BJ) single points of a neutral and its cation, with the neutral's Hartree–Fock orbitals and G0W0 levels, in PySCF (16 atoms): 121 s on 4 vCPUs (AMD EPYC)."]}